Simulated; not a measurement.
{"formula": "V3Fe", "space_group": "P4/mmm", "property": "plasma frequency and Fermi velocity", "method": {"name": "r²SCAN", "program": "The DFT code and BoltzTraP2 26.3.1", "known_error": "In our tests on 28 metals, its plasma frequencies missed the measured ones by 13% in the median and were mostly too high, most of all in the magnets Fe and FeSn, at 1.7 and 2.6 times the measured."}, "notes": ["BoltzTraP2 interpolated the bands from 357 irreducible k-points. The sums over the Fermi surface are at 300 K, without spin–orbit coupling. The plasma frequency is Drude's, unscreened. All electrons are taken to have one mean free path λ, which isn't calculated. Correlations that make electrons heavier are left out.", "These are the figures of the magnetic order that is given, and can change much with that order.", "The remaining notes are on the crystal's structure and ground state.", "r²SCAN puts the magnetic metals Cr, Fe and Co too low in energy beside many of their compounds, so one that has been made can seem unstable, most of all where that element is among its competing phases.", "r²SCAN can give a metal moments that are too large, or that the real one lacks, and can choose the wrong order."], "caution": "The crystal's structure or ground state is in some doubt; see the notes after the results.", "structure": {"cell": {"a": 4.141, "c": 2.945}, "sites": [["V", "1a", 0, 0, 0], ["V", "2e", 0, 0.5, 0.5], ["Fe", "1c", 0.5, 0.5, 0]], "relaxed_in": "r²SCAN", "starting_structure": "a calculated one from the Alexandria database"}, "values": {"plasma_frequency_eV": 5.13, "rms_fermi_velocity_1e5_m_per_s": 4.34, "resistivity_times_mean_free_path_1e-16_ohm_m2": 9.18, "lowest_plasma_frequency_eV": 4.79, "highest_plasma_frequency_eV": 5.76, "resistivity_times_mean_free_path_along_best_axis_1e-16_ohm_m2": 7.26, "resistivity_times_mean_free_path_along_worst_axis_1e-16_ohm_m2": 10.6, "spin_polarisation_of_current_percent": -10}, "ground_state": {"method": "r²SCAN", "program": "dft", "energy_above_hull_meV_per_atom": 20, "magnetic_order": "ferrimagnetic"}, "notes_on_the_results": {"notes": ["The plasma frequency is 4.79 eV in the ab plane and 5.76 along c, with a root mean square of 5.13.", "The resistivity times λ is 10.6 × 10⁻¹⁶ Ω m² in the ab plane and 7.26 along c, with a harmonic mean of 9.18.", "The mean plasma frequency is 3.44 eV for the majority spin and 3.81 eV for the minority spin, which add in squares. In these sums the two spins have 0.42 and 0.26 states per eV and atom, with root-mean-square velocities of 3.71 and 5.21 × 10⁵ m/s. With one relaxation time, the current's spin polarisation is 10%, in favour of the minority spin.", "The remaining notes are on the crystal's structure and ground state.", "The crystal lies 20 meV per atom above another structure of this formula, one built by analogy with a form of Mn₃Fe, in space group P4/mmm too but with its atoms arranged differently.", "Another structure of this formula, one from the Materials Project in space group Pm-3n, lies 7 meV per atom below the crystal."]}, "run_times": {"this_property": ["r²SCAN single point with band energies, 3 runs (4 atoms, 4,096 k-points, spin-polarised): from 9 s (bands at 357 k-points) to 22 s (bands at 320 k-points) on 16 vCPUs, summing to 49 s.", "BoltzTraP2, band interpolation and Boltzmann transport, 2 runs (4 atoms): 14 s (14 bands, 150 irreducible k-points) and 15 s (15 bands, 357 irreducible k-points) on 4 vCPUs (AMD EPYC).", "Together these used 15 vCPU-minutes."]}}